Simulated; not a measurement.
{"material": "amorphous In₇₄Si₂₆ oxide", "nominal_atomic_percent": {"In": 28.14, "O": 61.98, "Si": 9.89}, "how_its_cells_were_made": "The learned potential PET-MAD-S 1.6 cooled 6 melts of about 100 atoms (starting temperature 3400 to 4000 K) at 76 to 88 K/ps, with its pressure corrected to DFT's, to 45% of their starting temperature, and then to 300 K in a few ps. VASP, in r²SCAN+rVV10 without spin, then relaxed each glass's atoms and volume at 0 K. Springs kept the hot anions from pairing. So fast a quench leaves more disorder than a real glass has, and the composition may really crystallise or unmix.", "cells": 6, "density": {"method": "The volume that VASP's r²SCAN+rVV10 gave after the learned potential's quench.", "known_error": "It was 4% from the measured density (root mean square) in 45 oxide glasses and dense films.", "g_per_cm3": 5.83}, "thermal_conductivity": {"method": "Calculated by the harmonic theory of Allen and Feldman, in r²SCAN+rVV10 without spin, by our plane-wave PAW DFT code. That relaxed each cell's atoms again at its volume, to 0.003 eV/Å, and found its force constants by perturbation theory, at 500 eV and Γ. They were interpolated to 4×4×4 wavevectors, with the long-ranged forces of the Born charges. A mode's diffusivity sums its couplings to the others by the heat flux, and we gave that sum's delta function a Gaussian's standard deviation of 1.1 meV, which is four spacings of the lower half of the modes. The modes have Bose–Einstein statistics, and the structure is frozen at every temperature. Anharmonicity, the long free paths of sound waves, any electrons' heat and a film's interfaces are left out.", "known_error": "It usually reads low, and it failed its check on films. For about 55 bulk oxide glasses at room temperature, it gave a median 0.8 of the measured value, and 0.65 to 1.1 for eight in ten. About a quarter of those were measured as diffusivities, which we multiplied by our own heat capacities. For 19 oxide and nitride films the median was 0.8 too, but that range was 0.5 to 1.6, and it predicted the changes between one laboratory's films no better than assuming none. In–Zn and In–Ga–Zn oxides read 0.45 to 0.75, and no oxide of Hf or Zr could be checked. Other temperatures are nearly unchecked, and the cold values can be much lower still, as Si₃N₄'s was at 100 K.", "numerical_tests": "In tests on three to fourteen oxide cells each, other k-points, a higher cutoff or HSE06 moved the value at 300 K by under 2%. Twice the atoms moved Al₂O₃'s by 2%, and SiO₂'s by −1 ± 8%. VASP's force constants, with our own sum, agreed within 3% in two cells.", "at_300_k_w_per_m_k": 0.679, "its_standard_error_over_the_cells": 0.02, "by_cell_at_300_k_w_per_m_k": {"1": 0.661, "2": 0.644, "3": 0.692, "4": 0.718, "5": 0.726, "6": 0.632}, "thermal_diffusivity_at_300_k_mm2_per_s": 0.286, "by_temperature_w_per_m_k": {"100 K": 0.396, "150 K": 0.512, "200 K": 0.589, "250 K": 0.642, "300 K": 0.679, "400 K": 0.725, "500 K": 0.751, "600 K": 0.767}}, "minimum_thermal_conductivity": {"method": "Cahill and Pohl's formula, for comparison, with the speeds of sound from Voigt's averages of VASP's r²SCAN+rVV10 elastic constants. For those a learned potential proposed how the ions follow a strain.", "known_error": "For about 75 oxides and nitrides, the value at 300 K was a median 1.0 times the measured one, and 0.7 to 1.6 for eight in ten. Such cells' Young's moduli average about a fifth under the measured ones, so the speeds are probably a tenth low.", "longitudinal_and_transverse_speeds_km_per_s": [5.01, 2.52], "at_300_k_w_per_m_k": 0.91, "at_high_temperature_w_per_m_k": 1.0}, "thermodynamics": {"method": "Our harmonic sums over the same r²SCAN+rVV10 modes of our DFT code, at constant volume.", "known_error": "They weren't checked against measurements. They leave out anharmonicity, expansion, the glass transition and the configurational entropy.", "heat_capacity_j_per_g_k": {"100 K": 0.178, "150 K": 0.259, "200 K": 0.322, "250 K": 0.37, "300 K": 0.407, "400 K": 0.455, "500 K": 0.485, "600 K": 0.503}, "vibrational_entropy_at_300_k_j_per_k_and_mole_of_atoms": 20.1, "zero_point_energy_mev_per_atom": 72.8}, "vibrations": {"method": "Our sums over the same harmonic r²SCAN+rVV10 modes and Allen–Feldman diffusivities of our DFT code, with the cells pooled. A participation ratio is 1 where all atoms share a mode's energy equally.", "known_error": "They weren't checked against measurements. In four cells of various glasses, VASP's wavenumbers agreed within about 5 cm⁻¹ (root mean square). So small a cell describes the lowest band poorly, and overstates a localised mode's participation ratio.", "columns": ["per cent of the modes", "their mean diffusivity in mm²/s", "per cent of the conductivity at 300 K", "their mean participation ratio at Γ", "per cent of the infrared intensity at Γ, by the Born charges of every cell"], "by_wavenumber_per_cm": {"0 to 100": [10.5, 0.52, 25.7, 0.23, 1.3], "100 to 200": [19.4, 0.378, 33.5, 0.32, 6.4], "200 to 300": [15.2, 0.243, 15.7, 0.37, 11.3], "300 to 400": [11.7, 0.183, 8.1, 0.29, 10.1], "400 to 500": [12.1, 0.203, 8.1, 0.27, 16.8], "500 to 600": [11.9, 0.19, 6.3, 0.24, 14.6], "600 to 700": [6.2, 0.099, 1.4, 0.1, 4.8], "700 to 800": [1.8, 0.039, 0.1, 0.05, 2.8], "800 to 900": [4.8, 0.071, 0.5, 0.08, 12.8], "900 to 1000": [4.3, 0.116, 0.5, 0.09, 12.5], "1000 to 1100": [1.7, 0.074, 0.1, 0.05, 5.3], "1100 to 1200": [0.4, 0.038, 0.0, 0.03, 1.3]}}, "dielectric_response": {"method": "Perturbation theory in r²SCAN+rVV10 by our DFT code, on a shifted 2×2×2 mesh, with the ions' part from the harmonic modes at Γ. One soft mode can dominate that part in a cell, so these are medians over every cell.", "known_error": "These weren't themselves checked against measurements. In 356 oxide cells both constants were a median 2% above those of a method in VASP, whose static constant erred by about 25% against measured oxides. That one was 1.6 to 1.8 times too high for five of nine films with much La or Zr, and only 0.4 to 0.6 of the four highest measured constants, those of Nb₂O₅, SrTa₂O₆, LaLuO₃ and a bismuth borate.", "electronic_dielectric_constant": 3.79, "static_dielectric_constant": 13.1, "mean_born_charges_e": {"In": 3.25, "O": -1.99, "Si": 3.26}}, "run_times": ["r²SCAN+rVV10 relaxation, perturbation theory with a field and Allen–Feldman sums in our DFT code, 6 runs (97 to 100 atoms): 462 to 772 s each on 16 vCPUs (AMD EPYC)."]}